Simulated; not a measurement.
{"formula": "K3(CO3)2", "space_group": "Pnnm", "property": "orbital make-up of the electronic states", "method": {"name": "r²SCAN, with Löwdin's projections of the states", "program": "our DFT code", "known_error": "In our tests on 61 crystals, our DFT code and VASP agreed within 0.05 eV on a centre and 1 point on a share nine times in ten, but another choice of orbitals often changes a share by 10 to 60% of itself, and typically moves a centre by 0.1 eV, or by 0.3 for an early metal's d and 0.7 for a metal's p."}, "notes": ["Our DFT code projects the states on free atoms' orbitals, made orthogonal by Löwdin's method, and our own script averages over energy, so counts and shares are approximate.", "A shell's centre is the mean energy of the middle 80% of its filled states, over all its element's atoms, and its marks are the means around their 10% and 90% points. Its count includes its share of the bonds, so a formally empty shell has one too.", "What a shell has below the lowest energy that is counted, as in the 2s bands of N, O and F, is left out, so its count can be short.", "Energies are from the Fermi level, and states are counted down to −12 eV, or −17 for K 3p. A shell may have gaps between its marks, so its centre is a mean and needn't be a level. Weight in a distant band can pull a mark far out, and the centre too.", "Densities of states are of both spins, and are converged to about 5%, except beside narrow peaks and in dips. Those at the Fermi level are averaged over about 0.1 eV, so beside a steep edge they take in its tail.", "The empty d shell of K isn't projected on, though those of Ca, Sr and Ba are. So the other atoms' figures take in part of that weight, and can read up to about a fifth higher than they would beside one of those three.", "The rest of the states lies in shells that aren't named, such as most elements' outer s, or in no orbital, as between the atoms. Most metals' empty p shells aren't projected on, so their neighbours' counts and shares take in part of that weight.", "The remaining notes are on the crystal's structure and ground state.", "r²SCAN can give a metal moments that are too large, or that the real one lacks, and can choose the wrong order."], "caution": "The crystal's structure or ground state is in some doubt; see the notes after the results.", "structure": {"cell": {"a": 5.26, "b": 7.079, "c": 10.012}, "sites": [["K", "2a", 0, 0, 0], ["K", "4f", 0, 0.5, 0.187], ["C", "4g", 0.4787, 0.2632, 0], ["O", "4g", 0.2864, 0.6914, 0], ["O", "8h", 0.1392, 0.7379, 0.3894]], "relaxed_in": "r²SCAN", "starting_structure": "a calculated one from the Alexandria database"}, "values": {"filled_shells": {"K 3p": {"electrons_per_atom": 6.0, "centre_eV": -12.09, "lower_mark_eV": -12.4, "upper_mark_eV": -11.9}, "C 2p": {"electrons_per_atom": 1.3, "centre_eV": -6.03, "lower_mark_eV": -6.3, "upper_mark_eV": -5.6}, "O 2p": {"electrons_per_atom": 4.8, "centre_eV": -3.22, "lower_mark_eV": -6.8, "upper_mark_eV": -1.1}}, "states_at_the_fermi_level_per_eV_per_atom": 0.78, "mean_states_per_eV_per_atom_in_ranges_from_the_fermi_level": {"−1.5 to 0 eV": 0.2, "−0.3 to 0 eV": 0.32, "0 to 0.3 eV": 0.28, "0 to 1.5 eV": 0.057}, "shares_at_the_fermi_level_percent": {"O 2p": 99, "the rest": 1}, "states_at_the_fermi_level_per_eV_per_atom_of_its_element": {"C 2p": 0.0, "O 2p": 1.41}}, "ground_state": {"method": "r²SCAN", "program": "our DFT code", "energy_above_hull_meV_per_atom": 47, "magnetic_order": "ferromagnetic", "kind_of_order_is_decided_in_this_method": false}, "notes_on_the_results": {"notes": ["Within 1.5 eV of the Fermi level the density of states, per eV and atom and averaged over about 0.1 eV, is highest (0.81) at −0.80 eV. It stays above half of that from −0.93 to −0.73 eV. Within 1.5 eV of the Fermi level it is lowest (0.000) at the upper end of that range.", "The remaining notes are on the crystal's structure and ground state.", "The magnetic order is undecided, since a rougher run with opposed spins, which are slight within the atomic spheres, ended near or below parallel spins and wasn't followed up.", "The ground state's Fermi level lies about 0.1 eV above a gap of about 0.6 eV, with 2 electrons between them for every 22 atoms, and less than 0.1 eV below a gap of about 4.6 eV, with 2 holes between them for every 22 atoms. The crystal's carriers and moments are those of holes in its anions' p bands. A functional without exact exchange spreads such holes too far, and so can a hybrid on the same symmetric structure. A real crystal would probably trap them, on single anions or in bonds between two, and not be a magnetic metal."]}, "run_times": {"this_property": ["Our DFT code, r²SCAN single point with density of states (22 atoms, 140 k-points, 910-point k-mesh for the density of states, spin-polarised): 2.9 min on 16 vCPUs (Intel Xeon)."]}}